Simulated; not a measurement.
{"formula": "Sr2BiInSe5", "space_group": "Cmc2_1", "property": "electric field gradients and quadrupole couplings", "method": {"name": "r²SCAN+rVV10", "program": "dft", "known_error": "In our tests on 74 crystals, 83 quadrupole couplings of various elements lay typically 10% from the measured ones, and within 25% four times in five, though small ones can be far off."}, "notes": ["The gradients are for atoms at rest. Vzz is the tensor's principal value of largest size. A coupling is the size of eQVzz/h, for the isotope's tabulated quadrupole moment Q (Stone, IAEA, INDC(NDS)-0833, 2021, and for Bi arXiv:2503.19488). A site's number counts its element's sites in the structure's order. The gradients are calculated with harder PAW data than usual, which can change the gradients at elements other than Bi by about a tenth.", "Spin–orbit coupling is left out, which can move the gradients at and beside Bi and In. In our tests it moved some heavy elements' by next to nothing, and Bi's in Bi₂Se₃ by over half.", "The remaining notes are on the crystal's structure and ground state.", "With spin–orbit coupling a gap in r²SCAN+rVV10 is usually too narrow, so it needn't be nearer the real one than the gap without."], "caution": "Some of these results are doubtful; see the notes after them.", "values": {"sites": {"Sr1": {"Vzz_1e21_V_per_m2": -2.8, "asymmetry": 0.41, "isotope": "87Sr", "quadrupole_coupling_size_MHz": 20.7, "highest_NQR_line_MHz": 3.39}, "Sr2": {"Vzz_1e21_V_per_m2": -2.61, "asymmetry": 0.43, "isotope": "87Sr", "quadrupole_coupling_size_MHz": 19.3, "highest_NQR_line_MHz": 3.16}, "Bi": {"Vzz_1e21_V_per_m2": -14.9, "asymmetry": 0.16, "Vzz_axis": "along b (towards a neighbouring Se)", "isotope": "209Bi", "quadrupole_coupling_size_MHz": 152, "highest_NQR_line_MHz": 25.3}, "In": {"Vzz_1e21_V_per_m2": 8.4, "asymmetry": 0.86, "isotope": "115In", "quadrupole_coupling_size_MHz": 157, "highest_NQR_line_MHz": 24.5}, "Se1": {"Vzz_1e21_V_per_m2": -18.0, "asymmetry": 0.86}, "Se2": {"Vzz_1e21_V_per_m2": -18.7, "asymmetry": 0.24}, "Se3": {"Vzz_1e21_V_per_m2": 7.9, "asymmetry": 0.18}, "Se4": {"Vzz_1e21_V_per_m2": 21.1, "asymmetry": 0.23}, "Se5": {"Vzz_1e21_V_per_m2": 22.2, "asymmetry": 0.01}}}, "structure": {"cell": {"a": 4.209, "b": 18.587, "c": 12.927}, "sites": [["Sr", "4a", 0, 0.1114, 0], ["Sr", "4a", 0, 0.1281, 0.3684], ["Bi", "4a", 0, 0.216, 0.6588], ["In", "4a", 0, 0.4441, 0.2399], ["Se", "4a", 0, 0.045, 0.6226], ["Se", "4a", 0, 0.282, 0.0065], ["Se", "4a", 0, 0.3128, 0.3222], ["Se", "4a", 0, 0.3627, 0.6812], ["Se", "4a", 0, 0.494, 0.9143]], "relaxed_in": "r²SCAN+rVV10", "starting_structure": "a calculated one from the Alexandria database"}, "ground_state": {"method": "r²SCAN+rVV10", "program": "dft", "energy_above_hull_meV_per_atom": 0, "magnetic_order": "none"}, "notes_on_the_results": {"notes": ["By Löwdin's projections, Bi's p orbital along the axis of Vzz holds 0.76 electrons, and the two across it 0.75 each on average. These counts move charge from anions to cations, so they compare only between sites with like neighbours, and to about 0.03 electron. In our tests an imbalance of under 0.2 electron followed the gradient poorly.", "Where the asymmetry is near 1, Vzz's sign and axis say little.", "The remaining notes are on the crystal's structure and ground state.", "Spin–orbit coupling narrows the gap in r²SCAN+rVV10 little, if at all. In our tests on such compounds of Pb, Bi or Po, that gap was typically 20 to 30% narrower than HSE06's, which may itself be too wide."]}, "run_times": {"this_property": ["r²SCAN+rVV10 single point with electric field gradients (18 atoms, 80 k-points, 800 eV cutoff): 84 s on 16 vCPUs (AMD EPYC).", "r²SCAN+rVV10 single point (18 atoms, 80 k-points): 39 s on 16 vCPUs (AMD EPYC).", "Together these used 33 vCPU-minutes."]}}